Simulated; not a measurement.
{"formula": "S", "space_group": "P3_121", "property": "refractive index and optical absorption", "method": {"name": "r²SCAN+rVV10 by independent particles, moved to HSE06's gap, without excitons, local fields, phonons or spin–orbit coupling", "program": "dft", "known_error": "In our tests on 54 crystals with direct gaps over 1.2 eV, it missed the refractive index measured below the gap by 3% on average, while Abbe numbers were about a quarter too high, and absorption near the edge was often only half the measured."}, "notes": ["Local fields would lower the index and the absorption most for light polarised perpendicular to its chains.", "The onsets share the error of HSE06's gap. In our tests on 150 semiconductors to which it gave 1 to 4 eV, HSE06 missed the measured gap by 0.3 eV on average, and was up to about 1 eV too narrow in ionic ones.", "The remaining notes are on the crystal's structure and ground state.", "Another structure of this formula, a measured one (COD 9011362) in space group Fddd, made of separate S₈ molecules, lies 42 meV per atom below the crystal.", "The gap in r²SCAN+rVV10 is typically 20 to 30% too narrow, by our tests."], "values": {"refractive_index_at_long_wavelengths": 2.3, "electronic_permittivity": 5.38, "refractive_index_at_589_nm": 2.43, "refractive_index_at_589_nm_by_polarisation": {"across c": 2.19, "along c": 2.91}, "birefringence_at_long_wavelengths": 0.611, "birefringence_at_589_nm": 0.712, "abbe_number": 13, "onset_of_direct_absorption_at_1_per_μm_eV": 3.28, "onset_above_band_gap_eV": 0.34, "onset_of_direct_absorption_at_10_per_μm_eV": 3.42, "direct_absorption_at_589_nm_per_μm": 0, "efficiency_of_an_ideal_solar_cell_0.5_μm_thick_by_direct_absorption_percent": 2.1}, "measured": ["Measured on S (orthorhombic, Fddd): refractive index 2.04 (at 589 nm, single value).", "Measured on S (α, orthorhombic, Fddd): refractive index 2.0377 (at 589 nm, orthorhombic).", "Measured on S (Fddd): refractive index 2.038 (native sulphur).", "Measured on S (orthorhombic, Fddd): refractive index 2.04 (at 589 nm, anisotropic crystal).", "Measured on S (orthorhombic, Fddd): refractive index 2.04 (at 589 nm).", "Measured on S (amorphous): refractive index 1.998 (at 589 nm, 298 K).", "Measured on S (Fddd): size of the birefringence 0.291 (at 589 nm).", "Measured on S (α, orthorhombic, Fddd): size of the birefringence 0.287 (single crystal, at 589 nm)."], "structure": {"cell": {"a": 4.414, "c": 4.401}, "sites": [["S", "3a", 0.1914, 0, "1/3"]], "relaxed_in": "r²SCAN+rVV10", "starting_structure": "a calculated one from the Alexandria database"}, "ground_state": {"method": "r²SCAN+rVV10", "program": "dft", "energy_above_hull_meV_per_atom": 42, "magnetic_order": "none"}, "notes_on_the_results": {"notes": ["Every transition is moved up by 0.81 eV, which makes the least direct gap 3.28 eV, as in HSE06. The band gap in HSE06 is 2.94 eV, and without phonons nothing is absorbed between the two.", "The transition across r²SCAN+rVV10's least direct gap, at L, is weak: its Kane energy 2|p|²/m is 0.48 eV, as a mean over polarisations (0.48 across c and 0.49 along c). The first transition at that point whose mean Kane energy is 1 eV or more lies 1.20 eV higher.", "Up to 10 eV, the mean ε₂, smoothed by 0.1 eV, has 5 peaks, of which the lowest in energy and the most prominent are 8.7 at 4.5 eV, 12 at 5.0 eV, 5.0 at 8.6 eV and 9.1 at 9.9 eV.", "The mean indices, the absorption, its onsets and the efficiency are from n and k averaged over the three principal polarisations, whose permittivities are the eigenvalues of the complex tensor. The electronic permittivity is the mean of those eigenvalues in the static limit, and so needn't be the mean index squared.", "Sunlight (AM1.5G) offers 2.2 mA/cm² above the band gap of 2.94 eV, of which a film 500 nm thick on a mirror, with no reflection at its front, absorbs 0.9 by direct transitions. With only the radiative loss of a perfect absorber with that gap, a film's efficiency would be 2.1%. With so indirect a gap a real film also absorbs with a phonon's help, as silicon does, and could be far more efficient."]}, "run_times": {"this_property": ["HSE06 single point with band energies (3 atoms, 5×5×5 k-mesh, bands at 3 k-points): 7 s on 16 vCPUs (AMD EPYC).", "r²SCAN+rVV10 single point with independent-particle optics (3 atoms, 336 k-points, 24 bands, k·p interpolation between the k-points): 12 s on 4 vCPUs (AMD EPYC).", "r²SCAN+rVV10 single point with independent-particle optics (3 atoms, 336 k-points, 1 k-point for the optics, 7 empty bands): 5 s on 4 vCPUs (AMD EPYC).", "Together these used 3.0 vCPU-minutes."]}}